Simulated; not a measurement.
{"formula": "Tb(HCO2)3", "space_group": "R3m", "property": "lattice thermal conductivity", "of": {"temperature_K": 600}, "method": {"name": "the phonons' Boltzmann equation with three-phonon, four-phonon and isotope scattering, and wave-like tunnelling between branches, on forces from r²SCAN", "program": "Our DFT code, phono3py 4.13 and FourPhonon 1.3, with our own scripts for the force constants", "known_error": "In our tests near 300 K, some in PBEsol, crystals that were too anharmonic for this method or had imaginary modes came out at 0.3 to 4 times the measured value."}, "notes": ["The crystal is taken as perfectly ordered, and any mixing of its elements on one kind of site, as in a solid solution, would usually lower the conductivity, and greatly if their masses differ widely.", "An element's sites are numbered in the order in which the structure lists them.", "Wavevectors q are in the reciprocal axes of the conventional cell. After ≡ comes the shortest equivalent one.", "Our tests of these vibrations against measurement had no crystal with a partly filled 4f shell in the core.", "The remaining notes are on the crystal's structure and ground state.", "Tb is calculated as trivalent, with its 4f electrons held in the core, so their moment and levels are left out. Its PAW file is pslibrary's, regenerated with an added f projector that was set by agreement with VASP.", "Tb's filled 4f level can really lie above the anions' bands, and narrow the gap greatly.", "The gap in r²SCAN is usually too narrow, unless a real 4f level lies inside it."], "caution": "Some of these results are doubtful; see the notes after them.", "values": {"conductivity_W_per_m_K": null}, "structure": {"cell": {"a": 10.377, "c": 3.968}, "sites": [["Tb", "3a", 0, 0, 0], ["H", "9b", 0.1614, 0.8386, 0.4752], ["C", "9b", 0.1797, 0.8203, 0.212], ["O", "9b", 0.1317, 0.8683, 0.9836], ["O", "9b", 0.2493, 0.7507, 0.1608]], "relaxed_in": "r²SCAN", "starting_structure": "a calculated one from the Materials Project"}, "ground_state": {"method": "r²SCAN", "program": "our DFT code", "energy_above_hull_meV_per_atom": 128, "magnetic_order_without_4f_moments": "none"}, "notes_on_the_results": {"notes": ["The conductivity isn't settled, since the calculation gives its phonons a mean width of 54.5% of their frequencies, counting none as over 100%, which is too wide for the method, whose limit is 8%. That width may be the method's error, since the crystal has stiff bonds, with phonons up to 3062 cm⁻¹, and where such bonds swing, as in a molecular ion, this method can overstate four-phonon scattering. Without four-phonon scattering, whose calculated rates are unsure once they are so high, the mean width would be 3.5%. The fitted force constants give no imaginary phonon.", "The solution itself came to 1.48 W/(m K), as a mean over directions. That and the figures below may be far off, and count as no values. In our tests, crystals that were too anharmonic mostly came out at 0.4 to 0.9 times their measured conductivities, but CuI at 4 times. The force constants were fitted to the forces in 108 randomly displaced supercells, with Born charges found by perturbation theory in our DFT code with r²SCAN.", "By direction, the solution came to 1.08 W/(m K) in the plane of a and b, and 2.27 along c.", "The heat capacity is 3.14 MJ/(m³ K). In displacements as large as classical thermal motion's, the cubic forces are 19% of the harmonic ones. The strongest bonds set that figure, which says little of a loosely held atom. Over all the modes, most of which carry little heat, the phonons' widths are on average 54.5% of their frequencies, and would be 3.5% without four-phonon scattering. Four-phonon collisions make 53% of the scattering of those that carry the heat.", "Half of the heat is carried by phonons below 52 cm⁻¹, and nine tenths below 115, in a spectrum that reaches 3062 and whose widest gap runs from 1694 to 3059. Half is carried by free paths of over 5.4 nm, in modes that hold 0.29% of the heat capacity. Half is carried by phonons that are faster than 3.0 km/s, and half by those that live longer than 1.6 ps. These medians follow whichever modes still carry the heat, so more scattering can raise them. Those figures are of the mean over directions. In the worst one, half of the heat is carried by modes that hold 0.16% of the heat capacity, and the carriers' velocities have a median component that way of 2.3 km/s, and their lifetimes a median of 1.8 ps. In the best, those are 0.23%, 2.5 km/s and 1.3 ps.", "By frequency, 28% of the heat is carried below 40 cm⁻¹, and from there, in steps of 20 cm⁻¹, the shares are 31, 18, 11, 4, 2, 1, 0 and 1%, with 5% above 200. By branch, counted from the lowest at each wavevector, the first 6 carry 24, 38, 28, 3, 1 and 1%, and the other 33 together 6%.", "These are the 8 modes with the largest shares of the heat on this mesh of 825 wavevectors, each with its number of equivalent wavevectors, its frequency, speed and lifetime, and their joint share: branch 2 at q = (1/5, 0, 0), ×6, 23 cm⁻¹, 3.1 km/s, 9.5 ps, 9.1%; branch 3 at q = (1/5, 0, 0), ×6, 45 cm⁻¹, 5.8 km/s, 2.1 ps, 7.1%; branch 3 at q = (0, 0, 1/11), ×2, 45 cm⁻¹, 5.7 km/s, 3.5 ps, 4.5%; branch 1 at q = (1/5, 0, 0), ×6, 22 cm⁻¹, 3.0 km/s, 4.7 ps, 4.3%; branch 3 at q = (0, 1/5, 1/11), ×6, 63 cm⁻¹, 5.4 km/s, 1.6 ps, 4.3%; branch 3 at q = (1/5, 0, 1/11), ×6, 59 cm⁻¹, 5.0 km/s, 1.8 ps, 4.1%; branch 2 at q = (1/5, 0, 1/11), ×6, 36 cm⁻¹, 3.3 km/s, 3.2 ps, 3.2%; branch 2 at q = (0, 1/5, 1/11), ×6, 36 cm⁻¹, 3.3 km/s, 2.7 ps, 2.7%. The modes nearest Γ also stand for the longer waves that the mesh misses, so their shares, and those of the lowest frequencies, depend on the mesh. The four-phonon rates are sampled at random, so the lifetime and share of a mode that is scattered mostly that way can be far off.", "It would be 65% higher without four-phonon scattering, the same with one isotope of each element, and the same by relaxation times. Tunnelling between modes gives 72% of it, or 1.1 W/(m K), which is left out of the shares of the heat above. Our own correction for the longest sound waves, which phono3py's mesh samples poorly, gives 5% of the conductivity. In grains of 100 nm, whose walls scatter every phonon, it is 1.44 W/(m K), or 97% as much. That includes 1.1 W/(m K) of tunnelling, which was calculated again with the walls' scattering added to the modes' widths. Of the heat in those grains, tunnelling aside, half is carried below 56 cm⁻¹ and nine tenths below 119, and the lowest three branches carry 89%. With tunnelling, the conductivity within such a grain is 1.04 W/(m K) along a, 1.04 along b and 2.23 along c. Tunnelling isn't calculated again for the mean values without four-phonon scattering and with one isotope of each element, but is held at 1.1 W/(m K).", "By the fitted force constants, the lowest optical mode at Γ is 144 cm⁻¹, moving the atoms mostly perpendicular to c, with 92% of its kinetic energy on O (74% on O1 and 18% on O2); and the lowest mode of the waves that double the cell, at q = (0, 1/2, 1) ≡ (1/2, 1/2, 0), is 66 cm⁻¹, with 76% of its kinetic energy on Tb and 19% on O (10% on O2). A mode can be low because its atoms are heavy, so these shares needn't show which atom is held most loosely.", "At 600 K its phonons are strongly damped. Heat then also shifts their frequencies, which is left out, and can change the value by a third or more. The widths and the four-phonon share may be too high, and the conductivity too low, since the crystal has stiff bonds, with phonons up to 3062 cm⁻¹, and where such bonds swing, as in a molecular ion, this method can overstate four-phonon scattering. The 4f levels of Tb, which scatter phonons and hold heat in a real crystal, are left out. Hydrogen's zero-point motion is large, and its effect on the force constants is left out. In our test, r²SCAN gave LiH 1.5 times its measured conductivity, and NaH 3 times a pressed pellet's.", "A separate calculation of its harmonic spectrum, by frozen waves, found no imaginary mode at its own wavevectors."]}, "run_times": {"this_property": ["Drawing of randomly displaced supercells: 2 s on 4 vCPUs (Intel Xeon).", "Our DFT code, r²SCAN single point, 78 runs: from 9 s (39 atoms, 2×2×2 k-mesh) to 20 s (65 atoms, 6 k-points) on 4 vCPUs (AMD EPYC), summing to 18 min.", "Our DFT code, r²SCAN single point, 34 runs (65 atoms): from 7 s to 11 s (both of those: 2×2×2 k-mesh) on 16 vCPUs, summing to 5.0 min.", "Our DFT code, r²SCAN DFPT permittivity and Born charges with their ground state (13 atoms, 112 k-points): 36 s on 16 vCPUs (AMD EPYC).", "phono3py and FourPhonon, phonon Boltzmann transport with three-phonon scattering and randomly sampled four-phonon processes, after a fit of force constants to given forces (13 atoms, 825 three-phonon q-points): 3.7 min on 16 vCPUs (AMD EPYC).", "Together these used 3.7 vCPU-hours."]}}